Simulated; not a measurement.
{"formula": "MgVSi2O6", "space_group": "C2/c", "property": "magnetic ordering temperature, exchange couplings and magnons", "method": {"name": "r²SCAN+U (U = 1 eV on V) fit to collinear orders' energies, with a classical Monte Carlo", "program": "The DFT code and UppASD 6.0.2", "known_error": "On oxides and fluorides with a U it was mostly too low, and came within a quarter of the measured ordering temperature for 7 of 9 in our first test but only 1 of 11 in a second, where it gave 0.1 to 2 times the measured one, and it was far too high for a ferromagnetic iodide."}, "notes": ["The couplings are from the energies of collinear orders, with the relaxed crystal held. 15 runs were made, in cells of up to 40 atoms. The k-meshes have 24 to 45 points.", "The magnons are from linear spin-wave theory without anisotropy.", "The Curie–Weiss temperature is much rougher than an ordering temperature, and can have the wrong sign where couplings compete.", "A coupling's neighbours are the number of such pairs that an atom of its first site has, on average.", "With the same couplings, quantum spins S would have mean-field and Curie–Weiss temperatures (S + 1)/S times as large as these classical ones.", "With a U the couplings and magnons may still be too strong. Classical spins order too low, which can hide that in the temperature.", "The remaining notes are on the crystal's structure and ground state.", "In our tests on oxides, the gap in r²SCAN with a U missed measured ones by 0.5 eV on average, and was about as often too wide as too narrow.", "r²SCAN+U can choose the wrong magnetic order, or give one to a crystal that really has none."], "caution": "Some of these results are doubtful; see the notes after them.", "structure": {"cell": {"a": 10.124, "b": 8.864, "c": 5.326, "beta": 111.87}, "sites": [["Mg", "4e", 0, 0.263, 0.25], ["V", "4e", 0, 0.9098, 0.25], ["Si", "8f", 0.2056, 0.4102, 0.697], ["O", "8f", 0.1184, 0.2569, 0.6509], ["O", "8f", 0.1226, 0.0982, 0.1743], ["O", "8f", 0.1524, 0.5297, 0.8779]], "relaxed_in": "r²SCAN+U (U = 1 eV on V)", "starting_structure": "a calculated one from the Materials Project"}, "values": {"neel_temperature_K": null, "mean_field_temperature_K": 323, "curie_weiss_temperature_K": -324, "model_keeps_the_order": true, "magnon_bandwidth_meV": 56, "fastest_magnon_speed_km_per_s": 22, "slowest_magnon_speed_km_per_s": 2.6, "mean_spins_with_what_they_induce_μB": {"V": 3.0}, "chief_couplings": [{"pair": "V–V", "distance_Å": 3.11, "neighbours": 2, "spins": "opposed", "J_meV": -41.7}, {"pair": "V–V", "distance_Å": 5.33, "neighbours": 2, "spins": "parallel", "J_meV": -0.18}, {"pair": "V–V", "distance_Å": 5.54, "neighbours": 2, "spins": "opposed", "J_meV": -0.07}, {"pair": "V–V", "distance_Å": 6.73, "neighbours": 4, "spins": "parallel", "J_meV": 0.07}]}, "ground_state": {"method": "r²SCAN+U", "program": "dft", "energy_above_hull_meV_per_atom": 21, "magnetic_order": "antiferromagnetic"}, "notes_on_the_results": {"notes": ["They are fitted to E = −Σ J e·e over pairs of unit vectors, so a positive J favours parallel spins. There are 6 couplings, out to 7.3 Å, which take in those of longer bonds. Of the couplings, 2 are too small to tell from none, and taken as none. The fit misses the energies by 0.02 meV per spin, where those energies span 84 meV per spin.", "All of one atom's couplings add up to: V +83.5 meV. In such a sum each counts as positive where it favours this order. In the model, parallel spins lie 84 meV per spin above this order, with the structure held.", "In the model this order is stable against every small turn, so no spiral, canting or other order lies lower.", "In a classical Monte Carlo (UppASD) it orders at 33 K, against 323 K in mean field. Its couplings of over a twentieth of the strongest join the spins only into chains. The Monte Carlo's figure then rests on what little holds the order together, and on the shape of the sample that was simulated, so it isn't given as a value. Whether and where the real crystal orders would also depend on quantum fluctuations and on the anisotropy, which is left out.", "The remaining notes are on the crystal's structure and ground state.", "The crystal's relaxation moved far from the starting structure."]}, "run_times": {"this_property": ["r²SCAN+U single point, 2 runs (20 atoms, 45 k-points, spin-polarised): 21 to 26 s each on 4 vCPUs (Intel Xeon).", "r²SCAN+U single point, 13 runs (40 atoms, spin-polarised): from 9 s to 32 s (both of those: 24 k-points) on 16 vCPUs, summing to 3.6 min.", "UppASD, classical Heisenberg Monte Carlo temperature scan with the model's ground state and spin waves (2 spins and 10 couplings per cell, supercells of some thousands of spins): 25 s on 16 vCPUs (Intel Xeon).", "Together these used 67 vCPU-minutes."]}}